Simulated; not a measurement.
{"formula": "CaEu(OH)2Br2", "space_group": "P3m1", "property": "relaxed structure and formation energy", "method": {"name": "r²SCAN", "program": "dft", "known_error": "On oxides and halides in our tests, it missed measured formation enthalpies by 0.07 eV per atom and volumes by 1% on average. Its competing phases and elements may have used any of our builds. Put on one zero, their energies agreed within 0.13 meV per atom in nine of ten, but about one magnetic run in fifty ended in another state."}, "notes": ["A learned potential took the relaxation's first steps, and DFT finished it. No distortion of lower symmetry was looked for, except any that an order of spins or orbitals brings, so the crystal may be unstable against one.", "The hull is built from a list of measured and predicted phases of these elements, in the same method. Most of those were relaxed by a learned potential and then loosely by DFT, which in a few left the potential's cell as it was.", "The formation energy leaves out zero-point energy, which matters with so much hydrogen.", "A label such as O1 counts that element's sites, in the structure's order.", "Our list of phases has no other structure of this formula, so none was compared.", "r²SCAN can make the volume of a compound of divalent Eu 5% too small.", "r²SCAN can choose the wrong magnetic order, or give one to a crystal that really has none."], "caution": "Some of these results are doubtful; see the notes after them.", "values": {"formation_energy_eV_per_atom": -2.157, "energy_above_hull_meV_per_atom": 3, "cohesive_energy_eV_per_atom": 4.32, "band_gap_eV": 0.9, "gap_is_direct": false, "least_direct_gap_eV": 1.04, "density_g_per_cm3": 4.35, "volume_Å3_per_atom": 18.42, "magnetic_order": "ferromagnetic", "kind_of_order_is_decided_in_this_method": false, "net_moment_μB_per_formula_unit": 7.0, "dimensions_of_bonding": 3, "is_polar": true, "nearest_neighbours_Å": {"O–H": 0.97, "Ca–O": 2.4, "Eu–O": 2.43, "H–Br": 2.82}, "neighbours": {"Ca": "3 O at 2.40 Å and 4 Br (3 at 3.04 and 1 at 3.14 Å)", "Eu": "3 O at 2.43 Å and 4 Br (3 at 3.13 and 1 at 3.26 Å)", "O1": "1 H at 0.97 Å and 3 Ca at 2.40 Å", "O2": "1 H at 0.97 Å and 3 Eu at 2.43 Å", "H1 and H2": "1 O at 0.97 Å, facing 3 Br at 2.82 to 2.83 Å (O–H···Br 124 to 125°)", "Br1": "3 H at 2.83 Å (bonded to other atoms), 3 Eu at 3.13 Å and 1 Ca at 3.14 Å", "Br2": "3 H at 2.82 Å (bonded to other atoms), 3 Ca at 3.04 Å and 1 Eu at 3.26 Å"}, "lowest_mixture_of_other_formulas": [{"formula": "Ca(OH)Br", "space_group": "P6_3mc", "share_of_atoms": 0.5, "formation_energy_eV_per_atom": -2.185, "structure_is_from": "OQMD"}, {"formula": "Eu(OH)Br", "space_group": "Pnma", "share_of_atoms": 0.5, "formation_energy_eV_per_atom": -2.135, "structure_is_by_analogy": true}], "energy_above_that_mixture_meV_per_atom": 3}, "structure": {"cell": {"a": 4.036, "c": 10.443}, "sites": [["Ca", "1a", 0, 0, 0], ["Eu", "1b", "1/3", "2/3", 0.5005], ["O", "1c", "2/3", "1/3", 0.0541], ["O", "1c", "2/3", "1/3", 0.5673], ["H", "1c", "2/3", "1/3", 0.1468], ["H", "1c", "2/3", "1/3", 0.66], ["Br", "1a", 0, 0, 0.3006], ["Br", "1b", "1/3", "2/3", 0.8127]], "relaxed_in": "r²SCAN", "before_relaxation": {"source": "a calculated one from the Open Quantum Materials Database", "space_group": "P3m1", "cell": {"a": 3.959, "c": 10.352}, "sites": [["Ca", "1a", 0, 0, 0], ["Eu", "1b", "1/3", "2/3", 0.4994], ["O", "1c", "2/3", "1/3", 0.0581], ["O", "1c", "2/3", "1/3", 0.5622], ["H", "1c", "2/3", "1/3", 0.1529], ["H", "1c", "2/3", "1/3", 0.6569], ["Br", "1a", 0, 0, 0.3025], ["Br", "1b", "1/3", "2/3", 0.8096]]}}, "notes_on_the_results": {"notes": ["Through its 3 O and 4 Br, Ca shares edges with 6 Ca, and corners with 6 Eu. Through its 3 O and 4 Br, Eu shares edges with 6 Eu, and corners with 6 Ca.", "The formation energy is relative to fcc Ca, distorted bcc Eu (antiferromagnetic in r²SCAN), O₂ molecules, H₂ molecules and solid Br₂.", "The magnetic order is undecided, since the lowest states are too close to rank with confidence.", "The gap depends on the order: in r²SCAN and on the same k-points, another state, with opposed spins and no net moment, has a gap that is 0.06 eV wider.", "The band gap is indirect, from K to Γ. Both edges of the gap belong to the majority spin. The least direct gap within one spin lies at Γ. r²SCAN puts europium's filled 4f states too high, so the real gap may be much wider than r²SCAN's."]}, "run_times": {"relaxation_and_ground_state": ["The learned potential PET-OMat, first guess at the structure, which DFT may not use (8 atoms): 8 s on 4 vCPUs (AMD EPYC).", "r²SCAN single point, 8 runs (spin-polarised): from 14 s (8 atoms, 72 k-points) to 33 s (8 atoms, 256 k-points, light settings) on 4 vCPUs (Intel Xeon), summing to 3.0 min.", "r²SCAN single point, 5 runs (spin-polarised): from 6 s (16 atoms, 72 k-points, light settings) to 50 s (32 atoms, 64 k-points, light settings) on 16 vCPUs, summing to 1.8 min.", "r²SCAN relaxation (8 atoms, 144 k-points, spin-polarised, 5 steps): 15 s on 16 vCPUs (Intel Xeon).", "r²SCAN single point with band energies (8 atoms, 324 k-points, bands at 123 k-points, spin-polarised): 20 s on 16 vCPUs (Intel Xeon).", "r²SCAN single point with band energies (8 atoms, 324 k-points, bands at 16 k-points, spin-polarised): 32 s on 4 vCPUs (Intel Xeon).", "Together these used 53 vCPU-minutes."]}}